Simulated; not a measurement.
{"formula": "Na2W4O13", "space_group": "C2/m", "property": "band gap under pressure", "method": {"name": "r²SCAN, from cells of slightly less and more volume with the shape and atoms relaxed, at 0 K", "program": "dft", "known_error": "In our tests of r²SCAN on nine mostly stiff crystals without moments, the gap's dE/d ln V was on average 1.0 eV from the measured one and its dE/dP 7 meV per GPa, though a soft crystal's error per GPa can be many times that."}, "notes": ["The slopes leave out spin–orbit coupling, which can change them.", "The remaining notes are on the crystal's structure and ground state.", "The gap in r²SCAN is typically 20 to 30% too narrow, by our tests."], "caution": "Some of these results are doubtful; see the notes after them.", "values": {"gap_slope_with_pressure_meV_per_GPa": -7.7, "gap_slope_with_log_volume_eV": 0.45, "least_direct_gap_slope_with_log_volume_eV": 1.34, "hydrostatic_bulk_modulus_GPa": 58.1}, "structure": {"cell": {"a": 16.527, "b": 3.776, "c": 8.414, "beta": 96.15}, "sites": [["Na", "4i", 0.2877, 0, 0.8072], ["W", "4i", 0.0877, 0, 0.8704], ["W", "4i", 0.0984, 0, 0.4759], ["O", "2a", 0, 0, 0], ["O", "4i", -0.0011, 0, 0.6551], ["O", "4i", 0.1526, 0, 0.6937], ["O", "4i", 0.1722, 0, 0.0132], ["O", "4i", 0.1749, 0, 0.3499], ["O", "4i", 0.4057, 0, 0.5028], ["O", "4i", 0.4234, 0, 0.1442]], "relaxed_in": "r²SCAN", "starting_structure": "a calculated one from the Materials Project"}, "ground_state": {"method": "r²SCAN", "program": "dft", "energy_above_hull_meV_per_atom": 6, "band_gap_eV": 1.69, "band_gap_with_spin_orbit_eV": 1.68, "magnetic_order": "none"}, "notes_on_the_results": {"notes": ["With 2% less and more volume (steps of 0.02 in ln V), and the shape and atoms relaxed, the pressure changes by +1.22 and −1.10 GPa, which is a bulk modulus of 58.1 GPa. Each 1% of volume changes a by 0.75%, b by 0.06% and c by 0.21%, and the angles too.", "The r²SCAN gap changes by −7 meV when squeezed and by +11 meV when stretched, so dE/d ln V is 0.45 eV and dE/dP is −7.7 meV per GPa.", "The least direct gap changes by −25 meV when squeezed and by +28 meV when stretched, so its dE/d ln V is 1.34 eV and its dE/dP is −23.1 meV per GPa.", "A small strain leads to a lower energy, so the structure may be unstable, and these results are for it with its symmetry kept.", "A slope of under 1 eV in the volume is within the method's error, so even its sign is unsure.", "The remaining notes are on the crystal's structure and ground state.", "The crystal lies 6 meV per atom above another structure of this formula, one from the Materials Project in space group P-1."]}, "run_times": {"this_property": ["r²SCAN relaxation in a fixed cell, 9 runs (19 atoms, 160 k-points): from 20 s (4 steps) to 42 s (7 steps) on 16 vCPUs (AMD EPYC), summing to 4.4 min.", "r²SCAN single point with band energies, 3 runs (19 atoms, 36 k-points, bands at 30 k-points): 18 to 20 s each on 4 vCPUs (AMD EPYC), summing to 56 s.", "Together these used 74 vCPU-minutes."]}}